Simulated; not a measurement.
{"formula": "La4O3N", "space_group": "Pm-3m", "property": "optical response and colour of a metal", "method": {"name": "r²SCAN", "program": "dft", "known_error": "In our tests on 21 metals, its reflectance near 633 nm missed the measured one by 4 percentage points in the median, but by 19 to 28 in copper, TiN and AuAl₂, and in an earlier test by 38 in VN."}, "notes": ["The spectrum is that of independent particles, without local fields or spin–orbit coupling. The free electrons' damping isn't calculated, but taken as 0.1 eV. The transitions between bands are smeared by 0.1 eV, and their lifetimes, which would smooth peaks and dips, are left out.", "A reflectance is a flat surface's at normal incidence, and the colour is that of its mirror reflection in daylight. They and ε are means over polarisations. The film is free-standing and has that mean ε, and the sunlight is AM1.5G. The sphere is far smaller than the wavelength, and a value for a range is a mean over photon energy. The dip is the lowest clear local minimum from 390 to 750 nm, and its place is only rough.", "r²SCAN misplaces the f levels of La, so the transitions from or to them are unreliable.", "The lowest plasmon is taken as the first energy at which ε₁ rises through zero with an ε₂ under 2, or under 5 if that zero is sharp. The strongest peak of energy loss can lie far higher."], "caution": "The crystal's structure or ground state is in some doubt; see the notes after the results.", "structure": {"cell": {"a": 5.184}, "sites": [["La", "1a", 0, 0, 0], ["La", "3c", 0, 0.5, 0.5], ["O", "3d", 0.5, 0, 0], ["N", "1b", 0.5, 0.5, 0.5]], "relaxed_in": "r²SCAN", "starting_structure": "a calculated one from the Open Quantum Materials Database"}, "values": {"unscreened_plasma_energy_of_free_electrons_eV": 5.57, "lowest_plasmon_eV": 2.56, "interband_onset_eV": null, "width_of_clear_window_above_plasmon_eV": 0.0, "reflectance_percent": {"450 nm": 9, "550 nm": 42, "633 nm": 73, "650 nm": 77}, "permittivity_at_633_nm": {"ε1": -3.6, "ε2": 1.5}, "dip_in_reflectance": {"wavelength_nm": 430, "reflectance_percent": 8}, "interband_ε2": {"0.5 eV": 15, "0.75 eV": 3.3, "1 eV": 1.1, "1.25 eV": 0.48, "1.5 eV": 0.29, "2 eV": 1.1, "3 eV": 1.6, "5 eV": 2.3}, "plasmonic_quality_−ε1/ε2_at_633_nm": 2.4, "colour_CIELAB": {"L*": 73, "a*": 13, "b*": 55, "C*": 56}, "sunlight_absorbed_by_an_opaque_piece_percent": 31, "daylight_through_a_10_nm_film_percent": 82, "absorption_of_a_small_sphere_in_water_um2_per_um3": {"400 to 700 nm": 52, "700 to 1350 nm": 5.3}, "mean_interband_ε2_from_800_to_2500_nm": 2.5}, "ground_state": {"method": "r²SCAN", "program": "dft", "energy_above_hull_meV_per_atom": 16, "magnetic_order": "none"}, "notes_on_the_results": {"notes": ["With the transitions between bands, the lowest plasmon lies at 2.56 eV, where the mean ε₁ rises through zero and ε₂, with the free electrons' part, is 1.6.", "Up to 8 eV, the mean ε₂ of the transitions between bands has a local peak of 3.0 at 3.4 eV. It is already over 1 at 0.3 eV, the lowest energy that is looked at, so no onset is given. But it falls under 1 higher up. Counting only energies below 5 eV, it stays there longest from 1.03 eV, and that stretch ends at 1.90 eV. It is over 1 at the plasmon, so no clear window, in which it would stay under 1, opens there.", "Between 0.5 and 5 eV, a small sphere of it in water absorbs with its most prominent peak at 1.97 eV, where its cross-section for each volume is 143 μm² per μm³ and ε is −3.5 + 1.5i. The sphere's plasmon needs ε₁ near −3.5 and a small ε₂.", "The remaining notes are on the crystal's structure and ground state.", "Another structure of this formula, one built by analogy with a form of La₄CO₃, in space group Cmmm, lies 13 meV per atom below the crystal."]}, "run_times": {"this_property": ["r²SCAN single point with independent-particle optics (8 atoms, 500 k-points, 126 bands, k·p interpolation between the k-points): 44 s on 4 vCPUs (AMD EPYC)."]}}